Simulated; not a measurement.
{"material": "amorphous SiO₂/largely crystalline HfO₂ with an oxide layer of 50% Ga and 50% Ta", "family": "dipole layers between amorphous silica and largely crystalline hafnia", "design": {"dopant": "Ta", "codopant": "Ga", "share": 50}, "added_cations_1e14_per_cm2": {"Ga": 3.63, "Ta": 3.63}, "method": "Learned potentials made this structure. NEP89 quenched the two films, and PET-MAD relaxed them, and then, with every mass set to 25 u, melted the middle of the stack at 5000 K, held it at 3200 K for 4.5 ps, cooled it to 1400 K in 9 ps and then to 100 K, and relaxed it. r²SCAN at 500 eV (PAW, Γ point, dipole correction) then relaxed it for up to 12 steps, towards 0.12 eV/Å. Atoms tagged 0 stayed where the potentials put them, and those tagged 2 moved as one body. The undoped stacks' and crystalline oxides' values were calculated beforehand in the DFT code, with the same PAW files. A threshold shift is the vacuum step of a blank, which is the same stack with a layer of HfO₂, less this stack's.", "check_against_measurements": "This method missed its check: for six elements, differences between mean shifts were 0.32 V off, where 0.25 was allowed and predicting no change gives 0.44. That supports a large change's direction, and not its size. The other quantities are unchecked. No measured shift was compared for Ga.", "limits": "There is no silicon channel, gate metal or fixed charge, and the layer was put at the interface by hand. The potentials have no explicit long-range electrostatics. PET-MAD's energies favour large dipoles more than r²SCAN's do, so it probably exaggerates differences between layers. The slab's free faces can set its gap. The melt's height is fixed by an assumed volume for each oxide, which the added thickness mostly repeats.", "note": "This is one small glass. Its step scatters from glass to glass by 0.6 to 1.2 V, depending on the layer, so only the mean of many is a prediction. A state's shares are as the DFT code divides it among the atoms, and another division would give other shares.", "zero_of_the_shifts": "The blank only adds HfO₂ to HfO₂, which should shift nothing, yet its vacuum step lies 0.26 ± 0.05 V from that of the stack with no layer, for an unknown cause. So the zero of these shifts is unsure by about that much, and those from the blank were mostly more negative than the measured ones.", "threshold_shift_of_all_cells_V": {"mean": 0.022, "standard_error": 0.058, "cells": 127, "mean_from_the_stack_with_no_layer": 0.29}, "r2SCAN": {"vacuum_step_hafnia_less_silica_eV": -2.183, "slab_gap_eV": 3.705, "highest_filled_state_shares": {"O": 0.93, "Si": 0.01, "Hf": 0.03, "Ta": 0.0, "Ga": 0.03}, "lowest_empty_state_shares": {"O": 0.34, "Si": 0.01, "Hf": 0.13, "Ta": 0.51, "Ga": 0.01}, "threshold_shift_V": 0.831, "largest_force_left_eV_per_angstrom": 0.118, "dopants": {"Ga": {"effective_coordination_number": 3.76, "oxygen_bond_angstrom": 1.838, "share_of_its_oxygens_on_Si": 0.27, "share_of_its_oxygens_on_Hf": 0.67}, "Ta": {"effective_coordination_number": 5.16, "oxygen_bond_angstrom": 1.943, "share_of_its_oxygens_on_Si": 0.32, "share_of_its_oxygens_on_Hf": 0.68}}, "Si_O_Si_bridges": 43, "oxygens_on_one_Si": 10, "O_O_bonds": 0}, "structure_from_the_learned_potentials": {"cell_angstrom": [10.5, 10.5, 29.0], "elements": "O O O O Si O O Si O Si O Si O O O O O Si Si O O Si Si Si O Si O O O Si O O O Si Si O O O Si O Si O O Si O Si O O Si O O O O O Si O O O O O O Si O Si Si O O O Si O O Si O O Hf O O O O O Hf O Hf Hf O O O Hf Hf O Hf Hf O O Hf Hf O O O O O O O O O Hf O O Hf Hf O O O O O O O Hf O O O Hf Hf Hf O Hf Hf O O O Hf O O O Hf O O O Hf O Hf O Hf O O O Ta Ta O O O Ta Ga O Ga O O O Ta O O O O O O Ga Ga O", "tags": "111010101100111010101010011111110101000001110000000000011001110011110001112212122212112122222111111122121221212212112121112111222212211221112122111111111111111111111111", "positions_angstrom": [[2.521, 2.452, 13.431], [5.335, 7.403, 10.438], [7.547, 10.146, 16.282], [5.884, 2.443, 5.514], [2.496, 4.045, 13.249], [0.564, 1.267, 5.429], [9.199, 0.195, 11.31], [8.22, 1.629, 8.314], [9.019, 6.087, 9.287], [3.602, 3.61, 10.458], [4.979, 0.571, 7.279], [3.121, 4.092, 7.696], [6.941, 9.328, 11.891], [10.413, 5.909, 11.499], [7.933, 6.785, 15.847], [8.508, 2.124, 5.274], [7.649, 8.236, 9.663], [9.2, 8.319, 5.891], [1.575, 7.75, 8.938], [8.0, 7.351, 5.285], [5.471, 0.72, 9.94], [5.835, 0.018, 8.532], [6.809, 7.92, 11.027], [1.862, 1.843, 8.791], [3.276, 1.653, 5.645], [4.486, 7.843, 9.086], [8.604, 2.144, 9.782], [1.216, 6.12, 9.058], [0.888, 4.642, 13.506], [1.916, 8.344, 14.227], [10.203, 2.537, 11.971], [0.306, 8.102, 9.942], [7.012, 6.582, 7.562], [10.407, 6.484, 9.996], [3.934, 6.487, 6.183], [2.984, 8.19, 9.607], [9.583, 1.3, 7.51], [5.411, 6.386, 5.489], [4.66, 1.943, 6.463], [0.157, 7.94, 5.242], [6.974, 6.236, 5.961], [8.134, 4.327, 13.331], [2.994, 2.191, 9.896], [9.829, 1.601, 10.728], [1.915, 0.639, 7.699], [9.534, 1.0, 5.907], [1.792, 3.168, 7.828], [2.84, 7.321, 5.324], [8.152, 7.243, 8.522], [7.395, 0.229, 8.126], [2.162, 9.77, 5.438], [4.149, 7.168, 7.625], [7.429, 4.682, 5.642], [3.195, 5.057, 6.408], [1.643, 8.293, 5.821], [6.908, 1.45, 11.989], [3.511, 4.664, 9.21], [9.048, 9.944, 5.64], [7.467, 2.858, 7.556], [7.564, 6.804, 11.878], [5.028, 3.09, 11.059], [7.849, 0.144, 12.209], [4.41, 3.12, 7.553], [1.981, 0.748, 6.054], [5.412, 1.523, 11.356], [0.61, 1.451, 9.76], [5.422, 9.008, 8.544], [2.799, 4.34, 11.679], [7.337, 3.072, 5.948], [9.196, 7.953, 7.494], [1.437, 8.235, 7.418], [0.377, 6.169, 13.005], [2.736, 7.758, 18.32], [0.054, 10.481, 19.163], [2.186, 0.416, 23.33], [0.434, 6.815, 23.755], [1.165, 3.167, 17.432], [2.19, 9.663, 21.746], [9.658, 6.593, 14.003], [5.687, 9.67, 21.743], [9.186, 0.418, 23.328], [5.687, 7.143, 21.944], [9.252, 1.528, 19.537], [5.686, 0.42, 23.327], [9.227, 6.83, 19.19], [7.188, 2.096, 16.065], [5.686, 1.893, 21.937], [5.815, 0.511, 16.618], [7.438, 8.257, 22.226], [7.437, 4.375, 23.7], [5.686, 5.67, 23.331], [0.438, 3.003, 22.228], [3.938, 4.374, 23.703], [3.973, 3.151, 20.062], [6.609, 5.675, 17.099], [1.988, 3.433, 19.35], [4.938, 6.802, 16.626], [7.892, 0.085, 19.408], [4.004, 9.214, 20.085], [3.441, 4.803, 14.304], [0.437, 4.373, 23.7], [9.187, 7.138, 21.934], [0.322, 2.573, 20.219], [7.44, 6.817, 23.753], [9.41, 1.895, 17.605], [7.438, 3.007, 22.226], [2.187, 7.136, 21.94], [10.356, 0.214, 15.947], [3.936, 8.255, 22.23], [8.727, 5.026, 19.609], [7.437, 9.625, 23.701], [0.435, 9.622, 23.697], [7.676, 2.993, 20.015], [2.187, 1.886, 21.939], [5.384, 9.217, 17.8], [5.661, 1.266, 18.559], [3.935, 6.816, 23.758], [5.736, 3.311, 19.221], [9.188, 1.889, 21.939], [4.367, 9.941, 15.602], [2.608, 5.224, 18.796], [1.13, 6.475, 18.764], [3.936, 3.006, 22.228], [7.484, 6.118, 13.734], [0.23, 4.804, 19.428], [2.162, 9.748, 19.502], [2.186, 5.666, 23.332], [5.686, 4.421, 21.745], [3.936, 1.566, 23.754], [3.938, 9.624, 23.704], [1.223, 1.072, 17.177], [7.436, 1.567, 23.752], [9.184, 9.666, 21.743], [7.252, 8.359, 20.1], [5.923, 9.858, 19.672], [9.188, 4.416, 21.742], [0.437, 1.564, 23.758], [4.924, 1.786, 15.096], [9.173, 8.859, 19.402], [2.382, 1.348, 15.67], [9.186, 5.669, 23.326], [0.683, 8.215, 20.029], [0.438, 8.252, 22.226], [2.189, 4.415, 21.747], [2.305, 1.263, 18.986], [8.582, 4.606, 17.547], [9.773, 7.441, 16.029], [3.798, 8.492, 16.918], [9.711, 2.795, 15.141], [9.458, 8.606, 17.409], [6.228, 4.943, 15.138], [3.39, 0.883, 14.155], [4.441, 6.264, 14.751], [2.42, 9.766, 13.692], [9.672, 3.447, 13.395], [6.658, 5.291, 19.094], [1.603, 7.22, 13.088], [8.374, 0.353, 13.765], [8.731, 0.93, 15.529], [0.569, 8.469, 15.104], [4.43, 0.87, 12.48], [5.514, 3.871, 17.31], [5.658, 6.969, 13.688], [0.379, 6.227, 16.859], [3.04, 7.642, 15.222], [9.928, 3.574, 16.858], [5.87, 3.25, 15.521], [2.4, 9.856, 17.385]]}, "structure_after_r2SCAN": {"cell_angstrom": [10.5, 10.5, 29.0], "elements": "O O O O Si O O Si O Si O Si O O O O O Si Si O O Si Si Si O Si O O O Si O O O Si Si O O O Si O Si O O Si O Si O O Si O O O O O Si O O O O O O Si O Si Si O O O Si O O Si O O Hf O O O O O Hf O Hf Hf O O O Hf Hf O Hf Hf O O Hf Hf O O O O O O O O O Hf O O Hf Hf O O O O O O O Hf O O O Hf Hf Hf O Hf Hf O O O Hf O O O Hf O O O Hf O Hf O Hf O O O Ta Ta O O O Ta Ga O Ga O O O Ta O O O O O O Ga Ga O", "tags": "111010101100111010101010011111110101000001110000000000011001110011110001112212122212112122222111111122121221212212112121112111222212211221112122111111111111111111111111", "positions_angstrom": [[2.411, 2.181, 13.248], [5.326, 7.255, 10.383], [7.418, 9.752, 16.087], [5.884, 2.443, 5.514], [2.388, 3.781, 13.182], [0.564, 1.267, 5.429], [9.094, 0.039, 11.119], [8.22, 1.629, 8.314], [8.99, 6.021, 9.203], [3.606, 3.572, 10.46], [4.979, 0.571, 7.279], [3.121, 4.092, 7.696], [6.82, 9.213, 11.843], [10.395, 5.592, 11.321], [7.834, 6.42, 15.692], [8.508, 2.124, 5.274], [7.639, 8.198, 9.675], [9.2, 8.319, 5.891], [1.562, 7.673, 8.913], [8.0, 7.351, 5.285], [5.493, 0.787, 9.898], [5.835, 0.018, 8.532], [6.769, 7.8, 10.996], [1.862, 1.843, 8.791], [3.276, 1.653, 5.645], [4.46, 7.801, 9.096], [8.602, 2.139, 9.783], [1.212, 6.031, 8.917], [0.795, 4.384, 13.426], [1.846, 8.032, 14.023], [10.197, 2.25, 11.985], [0.296, 7.942, 9.944], [7.012, 6.582, 7.562], [10.407, 6.325, 9.886], [3.934, 6.487, 6.183], [2.952, 8.098, 9.627], [9.583, 1.3, 7.51], [5.411, 6.386, 5.489], [4.66, 1.943, 6.463], [0.157, 7.94, 5.242], [6.974, 6.236, 5.961], [8.032, 4.054, 13.161], [3.004, 2.16, 9.888], [9.8, 1.457, 10.665], [1.915, 0.639, 7.699], [9.534, 1.0, 5.907], [1.792, 3.168, 7.828], [2.84, 7.321, 5.324], [8.152, 7.243, 8.522], [7.395, 0.229, 8.126], [2.162, 9.77, 5.438], [4.149, 7.168, 7.625], [7.429, 4.682, 5.642], [3.195, 5.057, 6.408], [1.643, 8.293, 5.821], [6.89, 1.337, 12.006], [3.531, 4.639, 9.224], [9.048, 9.944, 5.64], [7.467, 2.858, 7.556], [7.555, 6.699, 11.837], [5.002, 3.05, 11.141], [7.796, -0.014, 12.095], [4.41, 3.12, 7.553], [1.981, 0.748, 6.054], [5.406, 1.472, 11.352], [0.609, 1.408, 9.732], [5.364, 9.03, 8.648], [2.737, 4.242, 11.666], [7.337, 3.072, 5.948], [9.196, 7.953, 7.494], [1.437, 8.235, 7.418], [0.306, 5.878, 12.834], [2.458, 7.386, 18.023], [-0.184, 9.983, 19.084], [1.921, -0.21, 23.106], [0.168, 6.188, 23.53], [0.96, 2.784, 17.321], [1.924, 9.036, 21.522], [9.57, 6.306, 13.81], [5.422, 9.044, 21.518], [8.92, -0.209, 23.104], [5.421, 6.516, 21.719], [9.012, 1.018, 19.308], [5.421, -0.207, 23.102], [8.781, 6.36, 18.879], [7.033, 1.711, 15.887], [5.421, 1.266, 21.712], [5.685, 0.146, 16.439], [7.172, 7.63, 22.002], [7.172, 3.748, 23.475], [5.421, 5.043, 23.107], [0.173, 2.376, 22.004], [3.672, 3.747, 23.478], [3.72, 2.627, 19.878], [6.498, 5.307, 17.01], [1.764, 3.022, 19.236], [4.823, 6.446, 16.495], [7.653, -0.422, 19.166], [3.751, 8.741, 19.839], [3.331, 4.435, 14.307], [0.171, 3.746, 23.475], [8.922, 6.512, 21.709], [0.017, 2.16, 19.98], [7.174, 6.19, 23.529], [9.233, 1.453, 17.406], [7.172, 2.38, 22.001], [1.921, 6.509, 21.716], [10.24, -0.2, 15.793], [3.67, 7.628, 22.006], [8.54, 4.554, 19.465], [7.172, 8.998, 23.477], [0.17, 8.995, 23.472], [7.416, 2.462, 19.823], [1.921, 1.259, 21.714], [5.246, 8.828, 17.59], [5.461, 0.864, 18.368], [3.669, 6.189, 23.534], [5.507, 2.9, 19.073], [8.922, 1.262, 21.714], [4.219, 9.608, 15.412], [2.46, 4.771, 18.603], [0.997, 6.017, 18.478], [3.671, 2.379, 22.004], [7.372, 5.822, 13.602], [0.063, 4.498, 19.393], [1.904, 9.265, 19.271], [1.921, 5.039, 23.107], [5.421, 3.794, 21.52], [3.671, 0.939, 23.53], [3.673, 8.997, 23.479], [1.099, 0.708, 16.963], [7.17, 0.94, 23.527], [8.919, 9.039, 21.519], [6.969, 7.872, 19.895], [5.683, 9.403, 19.478], [8.922, 3.789, 21.518], [0.171, 0.937, 23.533], [4.738, 1.466, 15.02], [8.922, 8.348, 19.201], [2.207, 1.063, 15.458], [8.921, 5.042, 23.101], [0.412, 7.64, 19.811], [0.172, 7.625, 22.001], [1.924, 3.788, 21.522], [2.032, 0.81, 18.837], [8.375, 4.126, 17.426], [9.693, 7.029, 15.822], [3.661, 8.155, 16.692], [9.571, 2.456, 15.018], [9.452, 8.166, 17.241], [6.153, 4.599, 15.05], [3.266, 0.601, 13.972], [4.369, 5.885, 14.654], [2.307, 9.474, 13.496], [9.552, 3.174, 13.324], [6.456, 4.825, 18.997], [1.526, 6.936, 12.872], [8.388, 0.054, 13.621], [8.619, 0.556, 15.415], [0.553, 8.063, 14.985], [4.402, 0.707, 12.384], [5.346, 3.518, 17.174], [5.53, 6.589, 13.527], [0.177, 5.676, 16.613], [2.995, 7.325, 14.985], [9.76, 3.194, 16.709], [5.72, 2.913, 15.41], [2.301, 9.525, 17.173]]}, "run_times": ["melt and quench of 2 cells with the learned potential PET-MAD, 64 runs (168 atoms): 1,980 to 5,431 s each on 4 vCPUs (AMD EPYC, Intel Xeon).", "r²SCAN relaxation, 128 runs (168 atoms): 87 to 1,129 s each on 16 vCPUs (AMD EPYC, Intel Xeon).", "HSE06 single point, 4 runs (168 atoms): 411 to 964 s each on 16 vCPUs (AMD EPYC, Intel Xeon)."]}